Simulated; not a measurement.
{"material": "amorphous Mo₅₆Fe₂₇Zr₁₁W₆", "nominal_atomic_percent": {"Fe": 27.0, "Mo": 56.0, "W": 6.0, "Zr": 11.0}, "how_its_cells_were_made": "The learned potential PET-OMat-S 1.0 cooled 6 melts of about 100 atoms (starting temperature 2100 to 2400 K) at 16 to 19 K/ps, with its pressure corrected to DFT's, to 45% of their starting temperature, and then to 300 K in a few ps. VASP, in r²SCAN at one k-point, with collinear spin from a ferromagnetic start, then relaxed each glass's atoms and volume at 0 K. So fast a quench leaves more disorder than a real glass has, and the composition may really crystallise or unmix.", "cell": "Number 4 of 6. One cell's values scatter about the glass's.", "atoms_in_the_cell": {"Fe": 27, "Mo": 56, "W": 6, "Zr": 11}, "structure": {"method": "A learned potential's quench, relaxed in r²SCAN by VASP.", "cubic_cell_side_angstrom": 11.593, "positions_angstrom": {"Fe": [[4.26, 3.94, 2.23], [4.68, 5.87, 0.77], [0.05, 9.87, 6.16], [1.94, 4.11, 9.16], [3.89, 9.94, 4.23], [6.5, 9.57, 4.07], [10.07, 8.12, 7.01], [0.45, 8.0, 8.13], [9.98, 0.15, 7.32], [1.88, 5.78, 5.1], [7.17, 6.72, 1.08], [10.32, 0.14, 4.76], [2.14, 3.91, 3.59], [6.51, 4.39, 1.1], [0.63, 7.54, 5.77], [9.18, 10.01, 2.92], [8.52, 6.4, 7.35], [1.06, 6.31, 9.84], [9.51, 2.56, 3.88], [11.27, 0.09, 10.25], [5.0, 10.47, 0.06], [4.29, 7.54, 4.99], [6.71, 5.0, 7.78], [9.72, 9.74, 8.89], [11.29, 4.35, 10.36], [2.43, 2.63, 1.58], [6.03, 2.96, 6.25]], "Mo": [[0.21, 9.42, 1.58], [10.85, 8.79, 4.1], [1.19, 10.84, 3.91], [1.97, 4.82, 0.37], [3.23, 6.06, 2.97], [3.49, 2.14, 5.56], [3.66, 5.87, 10.01], [0.48, 6.28, 2.87], [11.56, 8.73, 10.59], [7.87, 0.37, 3.22], [10.39, 2.55, 6.29], [2.1, 8.32, 3.64], [3.52, 0.81, 11.58], [7.22, 3.16, 10.49], [4.28, 3.57, 10.93], [5.51, 9.56, 6.37], [7.24, 10.25, 10.29], [9.71, 7.79, 1.69], [8.02, 1.24, 5.66], [3.24, 0.94, 3.22], [9.12, 4.12, 8.88], [2.61, 8.24, 9.39], [7.32, 8.29, 8.44], [6.6, 5.66, 10.23], [5.03, 7.05, 7.84], [8.58, 8.0, 10.91], [1.99, 10.46, 10.96], [9.8, 6.67, 4.91], [5.41, 11.28, 2.36], [0.65, 1.93, 3.88], [11.24, 4.41, 4.51], [9.94, 6.67, 9.38], [3.0, 11.23, 6.15], [7.65, 2.31, 7.91], [5.29, 0.94, 7.35], [9.04, 5.01, 0.0], [10.25, 0.61, 2.24], [7.33, 11.02, 7.87], [5.55, 1.92, 1.03], [11.26, 3.61, 1.7], [1.27, 2.31, 10.9], [5.79, 1.07, 9.88], [2.92, 10.26, 1.79], [6.02, 5.67, 3.26], [5.61, 0.26, 4.96], [7.68, 0.57, 0.43], [9.07, 5.12, 2.58], [0.86, 0.6, 1.24], [2.59, 6.1, 7.51], [10.12, 2.18, 11.4], [11.26, 6.34, 0.42], [8.92, 0.8, 9.58], [9.73, 10.49, 0.19], [7.35, 9.51, 1.33], [0.83, 0.96, 6.28], [11.46, 2.33, 8.65]], "W": [[7.85, 7.59, 3.49], [4.64, 3.78, 8.31], [2.76, 8.66, 6.65], [1.67, 3.56, 6.51], [6.68, 7.17, 5.76], [8.37, 2.75, 1.61]], "Zr": [[5.42, 8.05, 10.82], [11.3, 5.27, 7.42], [2.38, 7.63, 0.64], [8.2, 4.45, 5.51], [1.05, 10.64, 8.38], [5.01, 8.22, 2.36], [8.54, 9.77, 5.66], [6.23, 2.76, 3.64], [4.38, 10.29, 8.87], [2.86, 1.56, 8.65], [4.52, 4.9, 5.56]]}}, "density": {"method": "The volume that VASP's r²SCAN gave after the learned potential's quench.", "known_error": "Against 31 measured amorphous metals it was 3% high on average, and its root-mean-square error in a change was 9%.", "g_per_cm3": 9.58}}